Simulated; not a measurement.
{"formula": "MgCO3", "space_group": "R-3c", "property": "the electronic and static permittivities, Born charges and optical vibrations at Γ", "method": {"name": "the dielectric response, starting from the crystal as relaxed in r²SCAN", "program": "our DFT code", "run_in": "r²SCAN", "as_run": ["Our DFT code calculated the response to a field and the vibrations at Γ by perturbation theory in r²SCAN, for the relaxed crystal."], "by_quantity": ["birefringence: r²SCAN, of the electrons alone, at long wavelengths; in size", "refractive index: r²SCAN, of the electrons alone, at long wavelengths"], "in_general": "Perturbation theory gives the electronic permittivity and, except in most magnets, the Born charges. Where it can't take the ground state's functional, another stands in. Harmonic vibrations give the ions' part. Against measurements, r²SCAN's electronic permittivity was typically 5% off (HSE06's 2%), at worst 31% high or 66% low, and the top frequency 3%. Across 120 crystals, r²SCAN's static permittivity was typically 4% off below 20, and 21% above. Our DFT code gives the electrons' response and force constants. A repeat uses VASP. Our own scripts take slopes where runs give only forces or Berry phases, impose symmetry and sum rules, find the modes, and apply Gonze and Lee's formulas."}, "notes": ["Our DFT code calculated the response to a field and the vibrations at Γ by perturbation theory in r²SCAN, for the relaxed crystal."], "values": {"electronic_permittivity": 2.66, "static_permittivity": 6.5, "refractive_index": 1.632, "birefringence": 0.177, "lowest_optical_vibration_at_Γ_in_cm⁻¹": 218, "highest_vibration_at_Γ_without_the_longitudinal_shift_in_cm⁻¹": 1458, "highest_vibration_at_Γ_with_the_longitudinal_shift_in_cm⁻¹": 1606}, "structure": {"cell": {"a": 4.636, "c": 14.949}, "sites": [["Mg", "6b", 0, 0, 0], ["C", "6a", 0, 0, 0.25], ["O", "18e", 0.277, 0, 0.25]], "relaxed_in": "r²SCAN", "starting_structure": "a measured one from the Crystallography Open Database"}, "notes_on_the_results": {"notes": ["Electronic permittivity ε∞, with the ions held: 2.85 in the plane of a and b and 2.29 along c, with a mean of 2.66. Well below the gap and above the vibrations, the mean gives a refractive index of 1.632, and the birefringence is 0.177, with the lower index for a field along c.", "Born charges in e, as means over directions: Mg +2.22, C +2.22 (principal values +0.53, +3.07 and +3.07), O −1.48 (principal values −2.39, −1.23 and −0.83).", "Static permittivity, with the ions free and the cell held: 7.06 in the plane of a and b and 5.45 along c, with a mean of 6.53. Of the 3.86 that the ions add to the mean, 1.55 comes from the vibration at 367 cm⁻¹ (kinetic energy 58% Mg and 38% O), 0.66 from that at 236 cm⁻¹ (65% O and 33% Mg) and 0.53 from that at 230 cm⁻¹ (82% O and 17% Mg). The polar vibrations' mean frequency, weighted by what each adds and taken over inverse squares, is 315 cm⁻¹.", "Optical vibrations at Γ, without the longitudinal shift, run from 218 to 1458 cm⁻¹, and number 27. The lowest one's kinetic energy is 82% O and 18% C, and the highest one's 75% C and 25% O. With the field that a long polar wave brings, the highest frequency in any direction is 1606 cm⁻¹."]}, "run_times": {"this_calculation": ["Our DFT code, r²SCAN DFPT Γ-point phonons, permittivity and Born charges with their ground state (10 atoms, 100 k-points): 36 s on 16 vCPUs (Intel Xeon)."]}}